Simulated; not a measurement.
{"formula": "Sr2Cu2SbP", "space_group": "P-6m2", "property": "Bader charges", "method": {"name": "r²SCAN, with Bader's analysis of the density", "program": "our DFT code", "known_error": "In our tests on over 100 crystals, our DFT code's and VASP's mean charges of an element differed by 0.01 e in the median, and by about 0.3 e at most, in perchlorates, where our DFT code's match a calculation with all the electrons."}, "notes": ["Sites are numbered by element in the order of the structure's list, and are given only where an element's atoms differ by 0.05 e or more.", "A Bader charge is not an oxidation state: in a salt it's usually smaller, and in an alloy it also counts how the atoms share the space.", "Our own script averages the atoms' charges, and gives any maximum of the density on a bond between two like atoms of a non-metal or metalloid to those atoms.", "Electrons between the atoms, as in an electride, count as an atom's unless the density has a maximum there.", "The values leave out spin–orbit coupling."], "caution": "The crystal's structure or ground state is in some doubt; see the notes after the results.", "values": {"mean_charges_e": {"Sr": 1.42, "Cu": -0.18, "Sb": -1.07, "P": -1.41}, "charges_of_unlike_sites_e": {"Cu1": -0.05, "Cu2": -0.31}, "mean_basin_volumes_Å3": {"Sr": 19.1, "Cu": 18.9, "Sb": 35.0, "P": 30.0}}, "structure": {"cell": {"a": 4.325, "c": 8.706}, "sites": [["Sr", "2g", 0, 0, 0.2363], ["Cu", "1c", "1/3", "2/3", 0], ["Cu", "1f", "2/3", "1/3", 0.5], ["Sb", "1d", "1/3", "2/3", 0.5], ["P", "1e", "2/3", "1/3", 0]], "relaxed_in": "r²SCAN", "starting_structure": "a calculated one from the Open Quantum Materials Database"}, "ground_state": {"method": "r²SCAN", "program": "our DFT code", "energy_above_hull_meV_per_atom": 52, "magnetic_order": "none"}, "repeats": [{"of": "Bader's analysis", "report": ["The program critic2 divided VASP's r²SCAN density of our DFT code's structure among the atoms by Bader's method.", "Bader charges, in e, as each element's mean: Sr +1.42, Cu −0.19, Sb −1.05 and P −1.40.", "Where an element's atoms differ, their charges by site are: Cu1 −0.06 and Cu2 −0.32."]}], "notes_on_the_results": {"notes": ["The remaining notes are on the crystal's structure and ground state.", "The ground state's bands, in r²SCAN, touch or overlap only slightly, and that functional can close a real gap."]}, "run_times": {"this_property": ["Our DFT code, r²SCAN single point with Bader charges (6 atoms, 864 k-points): 22 s on 4 vCPUs (AMD EPYC)."]}}